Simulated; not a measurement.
{"material": "a (110) superlattice of rock-salt MgO and BeO, with 4 and 2 planes of cations in turn, stress-free", "wanted": "its energy against competing phases", "series": ["a (hkl) superlattice of rock-salt MgO and BeO, with 4 and 2 planes of cations in turn, stress-free: the layers' plane changes", "a (110) superlattice of rock-salt MgO and BeO, stress-free: the number of planes of each changes"], "method": "Plane-wave PAW DFT in VASP 6.6.1 (a patched build, r10), at 0 K and without spin, in a neutral periodic cell, Mg₈Be₄O₁₂. It has a cutoff of 600 eV, mostly the GW potentials, a correction for Pulay stress, and 9 k-points, moved a quarter of a step off Γ. The learned potential PET-MAD searched for distortions from 34 shaken starts, and PBEsol relaxed its lowest 2 minima and went on from the lowest. Each functional relaxed the atoms and the lattice itself, and went on downhill wherever a vibration at Γ was unstable, alone or with a strain, whose stiffness was taken from the learned potential. So only distortions with this cell's period were tried. PBEsol then relaxed the cell again from the lowest minimum of at least eight more searches, each four times as long as the first and from another seed. None ended in another form of this phase that was clearly lower. Lower forms may remain. Each other phase has its own search and relaxations, in a cell and on a k-mesh of its own. The wurtzite cell had no test of its vibrations in DFT. HSE06's energies are for the r²SCAN+rVV10 structures, as PBEsol's on a fine k-mesh plus the hybrid's change from it on a coarse one.", "definitions": "A formula unit is that of the undoped host, MgO, with its share of any added or missing atoms. Energies have no zero-point or thermal part, and no surfaces. A cell's framework is the bonds of the cations on Mg's sites, up to 1.3 times each one's mean length. The cell counts as its phase while it keeps most of the ideal framework's bonds, gains few others, and keeps roughly its shape, so it may be tilted, distorted, or rebuilt around a dopant. Coordinations are Hoppe's effective ones. Wurtzite includes its flattened form, in which each atom has five bonds. Other compounds of these elements, which weren't tried, may lie lower.", "known_errors": ["Against measurements, where the first method is judged by marks that were set beforehand.", "Whether (Be,Mg)O films grow as rock salt or as wurtzite, in r²SCAN+rVV10, PBEsol, the LDA and HSE06: it's right in 2, 2, 2 and 2 of 2 (mark 100%). That passes.", "No superlattice has a check against measurements.", "No energy of splitting has a check against measurements.", "In four cases, finer k-meshes moved these energies by up to 1.5 meV per formula unit (6% of that difference), and HSE06's by up to 4 meV (1% of that one).", "The learned potential slightly favours polar forms. Of the first 135 cells that were searched again from another seed, two ended lower, by 1 and 4 meV per formula unit. "], "a_formula_unit_could_split_into": {"rock-salt MgO": 0.667, "wurtzite BeO": 0.333}, "its energy over the compounds into which it could split, in meV per formula unit": {"r²SCAN+rVV10": 190.9, "PBEsol": 193.9, "LDA": 212.0, "HSE06": 184.1, "methods_agree_on_the_sign": "yes"}, "each_phase_in_r²SCAN+rVV10": {"rock-salt": {"space_group": "P2_1", "a_b_c_A": [4.257, 3.907, 4.317], "volume_per_formula_unit_A3": 17.92, "mean_bond_A_and_coordination": {"Mg": [2.09, 5.8], "Be": [1.55, 3.0]}, "framework's_bonds": {"ideal": 72, "lost": 12, "new": 0}, "largest_shift_from_an_ideal_site_A": 1.05, "HSE06_gap_eV": 6.71}, "rock-salt MgO": {"space_group": "Fm-3m", "a_b_c_A": [4.187, 4.187, 4.187], "volume_per_formula_unit_A3": 18.35, "mean_bond_A_and_coordination": {"Mg": [2.093, 6.0]}, "framework's_bonds": {"ideal": 48, "lost": 0, "new": 0}, "largest_shift_from_an_ideal_site_A": 0.0, "HSE06_gap_eV": 6.66}, "wurtzite BeO": {"space_group": "P6_3mc", "a_b_c_A": [2.691, 2.691, 4.37], "volume_per_formula_unit_A3": 13.7, "mean_bond_A_and_coordination": {"Be": [1.645, 4.0]}, "framework's_bonds": {"ideal": 16, "lost": 0, "new": 0}, "largest_shift_from_an_ideal_site_A": 0.03, "HSE06_gap_eV": 9.6}}, "run_times": ["a search with the learned potential PET-MAD, 3 runs (8 to 24 atoms): 26 to 90 s each on 16 vCPUs (AMD EPYC).", "PBEsol relaxation in VASP, 10 runs (8 to 24 atoms): 9 to 134 s each on 16 vCPUs (AMD EPYC, Intel Xeon).", "PBEsol forces on displaced atoms in VASP, 3 runs (16 to 24 atoms): 86 to 817 s each on 16 vCPUs (AMD EPYC).", "r²SCAN+rVV10 relaxation in VASP, 3 runs (8 to 24 atoms): 57 to 439 s each on 16 vCPUs (AMD EPYC, Intel Xeon).", "PBEsol permittivity and Born charges by perturbation theory in VASP, 3 runs (16 to 24 atoms): 111 to 248 s each on 16 vCPUs (AMD EPYC, Intel Xeon).", "r²SCAN+rVV10 forces on displaced atoms in VASP, 5 runs (16 to 24 atoms): 339 to 604 s each on 16 vCPUs (AMD EPYC).", "r²SCAN+rVV10 relaxation under constant forces in VASP (24 atoms): 305 s on 16 vCPUs (AMD EPYC).", "PBEsol relaxation under constant forces in VASP (24 atoms): 134 s on 16 vCPUs (AMD EPYC).", "LDA relaxation in VASP, 3 runs (8 to 24 atoms): 5 to 157 s each on 16 vCPUs (AMD EPYC, Intel Xeon).", "LDA forces on displaced atoms in VASP, 3 runs (16 to 24 atoms): 42 to 427 s each on 16 vCPUs (AMD EPYC).", "LDA permittivity and Born charges by perturbation theory in VASP (24 atoms): 141 s on 16 vCPUs (AMD EPYC).", "LDA relaxation under constant forces in VASP (24 atoms): 77 s on 16 vCPUs (AMD EPYC).", "a search with the learned potential PET-MAD, 8 runs (24 atoms): 109 to 166 s each on 32 vCPUs (AMD EPYC, Intel Xeon).", "r²SCAN+rVV10 levels on a fine mesh in VASP (24 atoms): 262 s on 16 vCPUs (AMD EPYC).", "PBEsol levels on a fine mesh in VASP, 4 runs (8 to 24 atoms): 25 to 149 s each on 16 vCPUs (AMD EPYC, Intel Xeon).", "LDA levels on a fine mesh in VASP (24 atoms): 86 s on 16 vCPUs (AMD EPYC).", "HSE06 single point in VASP, 3 runs (8 to 24 atoms): 30 to 209 s each on 32 vCPUs (AMD EPYC, Intel Xeon).", "dielectric-dependent hybrid single point in VASP (24 atoms): 150 s on 32 vCPUs (AMD EPYC).", "a relaxation with the learned potential PET-MAD (24 atoms): 35 s on 8 vCPUs (Intel Xeon)."]}